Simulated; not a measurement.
{"formula": "Ba2Ag4Zn3Al", "space_group": "P-4m2", "property": "optical response and colour of a metal", "method": {"name": "r²SCAN", "program": "dft", "known_error": "In our tests on 21 metals, its reflectance near 633 nm missed the measured one by 4 percentage points in the median, but by 19 to 28 in copper, TiN and AuAl₂, and in an earlier test by 38 in VN."}, "notes": ["The spectrum is that of independent particles, without local fields or spin–orbit coupling. The free electrons' damping isn't calculated, but taken as 0.1 eV. The transitions between bands are smeared by 0.1 eV, and their lifetimes, which would smooth peaks and dips, are left out.", "A reflectance is a flat surface's at normal incidence, and the colour is that of its mirror reflection in daylight. They and ε are means over polarisations. The film is free-standing and has that mean ε, and the sunlight is AM1.5G. The sphere is far smaller than the wavelength, and a value for a range is a mean over photon energy. The dip is the lowest clear local minimum from 390 to 750 nm, and its place is only rough.", "r²SCAN puts the filled d bands of Ag too high, so any transitions from them begin too low, in a true metal by some tenths of an eV.", "The lowest plasmon is taken as the first energy at which ε₁ rises through zero with an ε₂ under 2, or under 5 if that zero is sharp. The strongest peak of energy loss can lie far higher. Over 8 eV ε₁ often grazes zero, so the plasmon can be many eV wide, and another zero could have counted. Its energy hasn't been tested against measurement."], "structure": {"cell": {"a": 4.709, "c": 10.525}, "sites": [["Ba", "2g", 0, 0.5, 0.2459], ["Ag", "1a", 0, 0, 0], ["Ag", "1b", 0.5, 0.5, 0], ["Ag", "2g", 0, 0.5, 0.6217], ["Zn", "1c", 0.5, 0.5, 0.5], ["Zn", "2g", 0, 0.5, 0.8789], ["Al", "1d", 0, 0, 0.5]], "relaxed_in": "r²SCAN", "starting_structure": "a calculated one from the Alexandria database"}, "values": {"unscreened_plasma_energy_of_free_electrons_eV": 3.97, "least_unscreened_plasma_energy_over_polarisations_eV": 3.37, "polarisation_of_plasmon_and_onset": "across c", "lowest_plasmon_eV": 8.45, "interband_onset_eV": null, "reflectance_percent": {"450 nm": 71, "550 nm": 74, "633 nm": 70, "650 nm": 69}, "permittivity_at_633_nm": {"ε1": -14, "ε2": 18}, "dip_in_reflectance": {"wavelength_nm": 650, "reflectance_percent": 69}, "interband_ε2": {"0.5 eV": 91, "0.75 eV": 55, "1 eV": 40, "1.25 eV": 31, "1.5 eV": 27, "2 eV": 17, "3 eV": 4.2, "5 eV": 3.9}, "plasmonic_quality_−ε1/ε2_at_633_nm": 0.77, "colour_CIELAB": {"L*": 89, "a*": -2, "b*": 2, "C*": 3}, "sunlight_absorbed_by_an_opaque_piece_percent": 28, "daylight_through_a_10_nm_film_percent": 30, "width_of_hyperbolic_range_eV": 0.0, "absorption_of_a_small_sphere_in_water_um2_per_um3": {"400 to 700 nm": 23, "700 to 1350 nm": 4.1}, "mean_interband_ε2_from_800_to_2500_nm": 44}, "ground_state": {"method": "r²SCAN", "program": "dft", "energy_above_hull_meV_per_atom": 71, "magnetic_order": "none"}, "notes_on_the_results": {"notes": ["The free electrons' plasma energy is 3.97 eV (4.2 across c and 3.4 along c). The plasmon is given for light polarised across c, where the crystal conducts best. That polarisation's ε₁ first rises through zero at 4.78 eV, but with an ε₂ of 3.3 that is too damped to count as a plasmon. With such a loss a zero counts only if its width is under a fifth of its energy, and this one's width is 2.59 eV. The lowest zero that is sharp, or has little loss, is the plasmon at 8.45 eV.", "Up to 8 eV, the mean ε₂ of the transitions between bands has a local peak of 4.7 at 5.4 eV. For light polarised across c, the ε₂ of the transitions between bands is already over 1 at 0.3 eV, the lowest energy that is looked at, so no onset is given. A clear window, in which it stays under 1 just above the plasmon, is looked for only where the plasmon lies under 5 eV.", "Between 0.5 and 5 eV, a small sphere of it in water absorbs with its most prominent peak at 3.56 eV, where its cross-section for each volume is 121 μm² per μm³ and ε is −3.1 + 2.6i for the polarisation that absorbs most. The sphere's plasmon needs ε₁ near −3.5 and a small ε₂.", "From 5.19 eV to 5.42 eV, ε₁ is negative for one polarisation and positive for another. But to count as hyperbolic it has to be larger in size than ε₂ in both, and no such range is 0.05 eV wide. Within that stretch it comes nearest at 5.32 eV, where ε is −0.64 + 4.6i across c and 0.57 + 4.8i along c."]}, "run_times": {"this_property": ["r²SCAN single point with independent-particle optics (10 atoms, 256 k-points, 128-point k-mesh for the optics, 146 bands, k·p interpolation between the k-points): 2.3 min on 4 vCPUs (AMD EPYC)."]}}